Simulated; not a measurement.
{"formula": "NaGe(CO3)(PO4)", "space_group": "P2_1/m", "property": "Bader charges", "method": {"name": "r²SCAN, with Bader's analysis of the density", "program": "our DFT code", "known_error": "In our tests on over 100 crystals, our DFT code's and VASP's mean charges of an element differed by 0.01 e in the median, and by about 0.3 e at most, in perchlorates, where our DFT code's match a calculation with all the electrons."}, "notes": ["Sites are numbered by element in the order of the structure's list, and are given only where an element's atoms differ by 0.05 e or more.", "A Bader charge is not an oxidation state: in a salt it's usually smaller, and in an alloy it also counts how the atoms share the space.", "Our own script averages the atoms' charges, and gives any maximum of the density on a bond between two like atoms of a non-metal or metalloid to those atoms.", "The remaining notes are on the crystal's structure and ground state.", "The gap in r²SCAN is typically 20 to 30% too narrow, by our tests."], "values": {"mean_charges_e": {"Na": 0.91, "Ge": 2.65, "C": 2.32, "P": 3.92, "O": -1.4}, "charges_of_unlike_sites_e": {"O1": -1.5, "O2": -1.22, "O3": -1.31, "O4": -1.5, "O5": -1.26, "O6": -1.51}, "mean_basin_volumes_Å3": {"Na": 9.8, "Ge": 6.0, "C": 3.2, "P": 2.7, "O": 15.6}}, "structure": {"cell": {"a": 4.893, "b": 6.144, "c": 8.885, "beta": 92.16}, "sites": [["Na", "2e", 0.0586, 0.25, 0.3847], ["Ge", "2e", 0.7597, 0.25, 0.8386], ["C", "2e", 0.6116, 0.25, 0.584], ["P", "2e", 0.2836, 0.25, 0.0662], ["O", "2e", 0.1051, 0.25, 0.9225], ["O", "2e", 0.4547, 0.25, 0.7001], ["O", "2e", 0.5367, 0.25, 0.4504], ["O", "2e", 0.584, 0.25, 0.0197], ["O", "2e", 0.8745, 0.25, 0.6309], ["O", "4f", 0.2266, 0.0561, 0.169]], "relaxed_in": "r²SCAN", "starting_structure": "a calculated one from the Alexandria database"}, "ground_state": {"method": "r²SCAN", "program": "our DFT code", "energy_above_hull_meV_per_atom": 28, "magnetic_order": "none"}, "notes_on_the_results": {"notes": ["The remaining notes are on the crystal's structure and ground state.", "The crystal's relaxation began in space group P2_1 with 22 atoms in the primitive cell, and ended within 0.03 Å of the higher symmetry of space group P2_1/m."]}, "run_times": {"this_property": ["Our DFT code, r²SCAN single point with Bader charges (22 atoms, 144 k-points): 29 s on 16 vCPUs (Intel Xeon)."]}}